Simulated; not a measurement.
{"formula": "HfO2", "space_group": "P2_1/c", "property": "relaxed structure and ground state", "method": {"name": "r²SCAN", "program": "dft", "spin_orbit_shift_from": {"band gap": "r²SCAN+SOC", "formation energy": "r²SCAN+SOC"}, "in_general": "The crystal is relaxed with density functional theory in a plane-wave PAW code, using r²SCAN, a meta-GGA functional, with spin. DFT starts from a learned potential's guess (PET-MAD or PET-OMat) where that lies near the starting structure, and from the starting structure too where the guess goes far. A few collinear magnetic orders are tried wherever a moment survives, and the relaxation keeps the starting symmetry unless such an order lowers it. All this is at 0 K, for perfectly ordered crystals, without zero-point energy, spin–orbit coupling, a Hubbard U or long-range dispersion forces.", "caveats": ["In tests, the formation energies of hafnium's oxides and nitrides differed by up to 0.07 eV per atom between programs that used the same functional."]}, "structure": {"cell": {"a": 5.114, "b": 5.181, "c": 5.296, "beta": 99.49}, "sites": [["Hf", "4e", 0.2238, 0.0419, 0.2919], ["O", "4e", 0.0521, 0.7424, 0.5214], ["O", "4e", 0.4302, 0.1665, 0.6558]], "relaxed_in": "r²SCAN", "starting_structure": "a measured one from the Crystallography Open Database", "before_relaxation": {"space_group": "P2_1/c", "cell": {"a": 5.118, "b": 5.186, "c": 5.284, "beta": 99.35}, "sites": [["Hf", "4e", 0.2245, 0.0397, 0.292], ["O", "4e", 0.0513, 0.7419, 0.5199], ["O", "4e", 0.4258, 0.1684, 0.6533]]}}, "values": {"volume_Å3_per_atom": 11.54, "density_g_per_cm3": 10.1, "formation_energy_eV_per_atom": -3.802, "cohesive_energy_eV_per_atom": 7.82, "band_gap_eV": 4.59, "least_direct_gap_eV": 4.66, "formation_energy_with_spin_orbit_eV_per_atom": -3.797, "band_gap_with_spin_orbit_eV": 4.59, "magnetic_order": "none"}, "measured": ["Measured at an unlisted temperature: a = 5.118 Å, b = 5.186 Å, c = 5.284 Å and β = 99.35° (Journal of Solid State Chemistry 179, 512, 2006; COD 1528988). The relaxed volume is the same. In the measured cell, the relaxed fractional coordinates put every atom within 0.03 Å of its measured place."], "notes_on_the_results": {"notes": ["Relaxed HfO₂: space group P2_1/c, 12 atoms in the primitive cell, 11.54 Å³ per atom, 10.10 g/cm³", "Neighbours: Hf has 7 O at 2.04 to 2.25 Å. O1 has 4 Hf at 2.14 to 2.25 Å. O2 has 3 Hf (1 at 2.04, 1 at 2.05 and 1 at 2.14 Å). The shortest Hf–Hf distance is 3.31 Å.", "Formation energy: −3.802 eV per atom, from hcp Hf (space group P6_3/mmc) and O₂ molecules.", "Cohesive energy: 7.82 eV per atom, from free atoms. The elements' own are Hf 6.36, O 2.84. The calculated values leave out spin–orbit coupling, which lowers the cohesive energy of this crystal by 0.12 eV per atom, to 7.70. That estimate combines the change in its formation energy with those in the elements' own cohesive energies.", "Magnetism: no moments survive from a start with parallel spins.", "Band gap (r²SCAN): 4.59 eV, indirect, from Γ to the zone-boundary point k = (0.5, 0, 0). The least direct gap is 4.66 eV, at a point near k = (0.45, 0, 0.13). Here k is in the reciprocal axes of the conventional cell.", "Band gap in r²SCAN, with spin–orbit coupling: 4.59 eV, against 4.59 eV without it. With it the least direct gap is 4.66 eV.", "In r²SCAN the coupling raises the formation energy by 0.005 eV per atom, to −3.797."]}, "run_times": {"this_calculation": ["r²SCAN single point, 3 runs (12 atoms): from 4 s (48 k-points) to 34 s (72 k-points, spin-polarised) on 4 vCPUs, summing to 51 s.", "r²SCAN relaxation (12 atoms, 72 k-points, 7 steps): 47 s on 4 vCPUs (AMD EPYC).", "r²SCAN single point with band energies (12 atoms, 72 k-points, bands at 147 k-points): 6 s on 16 vCPUs (AMD EPYC).", "r²SCAN single point with band energies, 3 runs (12 atoms, 72 k-points): from 7 s (bands at 10 k-points) to 12 s (bands at 11 k-points) on 4 vCPUs (AMD EPYC), summing to 26 s.", "r²SCAN+SOC single point with band energies (12 atoms, 48 k-points, bands at 15 k-points): 19 s on 16 vCPUs (AMD EPYC).", "Together these used 15 vCPU-minutes."]}}